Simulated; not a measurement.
{"formula": "CaMgPd2In4", "space_group": "Amm2", "property": "Bader charges", "method": {"name": "r²SCAN, with Bader's analysis of the density", "program": "our DFT code", "known_error": "In our tests on over 100 crystals, our DFT code's and VASP's mean charges of an element differed by 0.01 e in the median, and by about 0.3 e at most, in perchlorates, where our DFT code's match a calculation with all the electrons."}, "notes": ["Sites are numbered by element in the order of the structure's list, and are given only where an element's atoms differ by 0.05 e or more.", "A Bader charge is not an oxidation state: in a salt it's usually smaller, and in an alloy it also counts how the atoms share the space.", "Our own script averages the atoms' charges, and gives any maximum of the density on a bond between two like atoms of a non-metal or metalloid to those atoms.", "Electrons between the atoms, as in an electride, count as an atom's unless the density has a maximum there."], "values": {"mean_charges_e": {"Ca": 1.38, "Mg": 1.51, "Pd": -1.29, "In": -0.08}, "charges_of_unlike_sites_e": {"Pd1": -1.13, "Pd2": -1.45, "In1": -0.12, "In2": -0.04}, "mean_basin_volumes_Å3": {"Ca": 14.2, "Mg": 8.2, "Pd": 25.4, "In": 25.1}}, "structure": {"cell": {"a": 7.899, "b": 4.381, "c": 10.043}, "sites": [["Ca", "2a", 0, 0, 0], ["Mg", "2b", 0.5, 0, 0.1331], ["Pd", "2a", 0, 0, 0.2852], ["Pd", "2b", 0.5, 0, 0.8522], ["In", "4c", 0.2035, 0, 0.7082], ["In", "4c", 0.3071, 0, 0.4218]], "relaxed_in": "r²SCAN", "starting_structure": "a calculated one from the Open Quantum Materials Database"}, "ground_state": {"method": "r²SCAN", "program": "our DFT code", "energy_above_hull_meV_per_atom": 36, "magnetic_order": "none"}, "run_times": {"this_property": ["Our DFT code, r²SCAN single point with Bader charges (8 atoms, 540 k-points): 28 s on 4 vCPUs (AMD EPYC)."]}}